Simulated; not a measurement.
{"material": "Zn on InAlAs₂(110)", "family": "semiconductors under one contact", "design": {"semiconductor": "InAlAs2", "face": "(110)", "contact": "Zn"}, "name": "Zn on InAlAs₂(110)", "semiconductor": "InAlAs2", "semiconductor_face": "(110)", "contact": "Zn", "contact_structure": "hcp", "contact_space_group": "P6_3/mmc", "spin": "none, so any magnetic order is left out", "terminating_element": null, "segregated_element": null, "method": "Periodic cells of alternating semiconductor and contact, each with two interfaces and its own orientation of the contact, which takes the strain. The learned potential PET-MAD chose each cell's endings and arrangement. Our DFT code then relaxed all but the semiconductor's middle in r²SCAN (PAW, 480 eV). A barrier joins r²SCAN's Fermi level to the bulk's HSE06 band edges through the electrostatic potential in that middle, with spin–orbit coupling in the valence edge. It and the interface energy are means of the cell's two interfaces. The interface energy is against the bulk semiconductor and the strained contact, whose strain energy is the learned potential's, at the chemical potentials given, which are in the middle of any range that is left free, and against the pure element for any added atoms. That with no reservoir has each cell at the potentials that favour it least, of those that the two crystals allow with the difference between the two mixed elements held as given. A relaxation has settled once its forces are under 0.12 eV/Å and the next step promises under 0.03 eV, or once they are under 0.35 eV/Å and two steps have gained under 0.03 eV.", "check_against_measurements": {"summary": "The calculated electron barriers were compared with 84 published values, for cleanly laid metals and a few silicides on 16 semiconductors, and their difference between two semiconductors under one contact was 0.42 eV off (root mean square), or 0.38 eV without two partly finished cases. Diamond, SiC, GaN and ZnO were then set aside, as their barriers had been 0.6 to 1.2 eV off in separate checks of changing the contact, and on the other eleven it was 0.30 eV off, against 0.58 eV for predicting none, with barriers that were 0.16 eV too low on average, and nearly 0.4 eV on ZnS, ZnTe and CdTe. The difference between two contacts on one III–V crystal was worse than predicting none, and so was that between two nitrides or other such compounds on Si or Ge. On Ge, counting a later comparison, six of the seven contacts that were calculated under 0.35 eV measure 0.49 to 0.60. The ordered alloys, InAs, GaSb, AlSb, AlP, BP, BAs, BeTe, CdSe, the polar faces of CdS, compound contacts on any of these but Si and Ge, hole barriers, interface energies and the effect of changing the face are unchecked.", "properties": {"electron barrier": {"bar": "missed, with an error in a change of 0.42 eV, against a bar of 0.40 and 1.50 for predicting no change, once two partly finished cases are counted", "least_change_taken_as_resolved": "0.45 eV"}}, "failed": {"a barrier's change between two contacts on one III–V crystal": "an error in a change of 0.22 eV, against a bar of 0.40 and 0.17 for predicting no change", "a barrier's change between two nitrides or other such compounds on Si or Ge": "an error in a change of 0.36 eV, against a bar of 0.40 and 0.26 for predicting no change"}}, "notes": ["arsenic's chemical potential is against its layers as r²SCAN relaxed them, which lie much further apart than in grey arsenic", "every interface is clean and at 0 K; the search lets the outer 3 to 4 Å of each crystal mix, which for a reactive metal can take up most or all of the contact, as that may be only 11 Å thick", "the search is short and can miss the lowest arrangement, and the barriers have no image lowering or band bending", "the k-mesh is shifted to leave out the zone's centre, so states at a band's very edge aren't sampled; a negative barrier means that the Fermi level lies in the band, and its size is rough", "VASP supplied the band edges' small steps from the k-mesh to the true extrema, and the spin–orbit shift", "the two mixed elements' chemical potentials differ as the energies of formation of InAs and AlAs do, or as nearly as the contact allows", "InAlAs₂ is an ordered crystal, which stands for the alloy with equal parts"], "caution": "Some of these results are doubtful; see the notes after them.", "electron_barrier_eV": 0.64, "hole_barrier_eV": 0.72, "hse06_band_gap_eV": 1.36, "interface_energy_J_per_m2": 0.66, "interface_energy_with_no_reservoir_J_per_m2": 0.74, "values_are": "means over the cells", "cells_without_a_result": 0, "barrier_standard_error_eV": 0.07, "barrier_standard_error_is": "from the 0.14 eV by which such a contact's cells usually scatter", "chemical_potentials_against_the_elements_eV": {"In": -0.37, "Al": -0.85, "As": -0.37, "Zn": 0.0}, "cells": [{"contact_face": "(0001)", "contact_strains_percent": [5.7, 3.4], "area_angstrom2": 98.1, "formula": "Al20As48In23Zn89", "electron_barrier_eV": 0.7, "hole_barrier_eV": 0.66, "interface_energy_J_per_m2": 0.58, "rough_electron_barriers_at_the_semiconductors_upper_and_lower_faces_from_the_field_in_its_middle_eV": [0.57, 0.82], "k_mesh": [4, 2, 1], "largest_force_eV_per_angstrom": 0.082, "relaxation_settled": true, "thickest_mixed_layer_angstrom": 0.7, "contact_atoms": 89, "contact_atoms_over_3.6_angstrom_from_the_semiconductors": 63, "structure_from_the_learned_potential": {"lattice_angstrom": [[4.156, 5.901, 0.0], [-12.467, 5.901, 0.0], [-1.674, -1.765, 37.677]], "species": ["Zn", "Zn", "Zn", "Zn", "Zn", "Zn", "Zn", "Zn", "Zn", "Zn", "Zn", "Zn", "Zn", "Zn", "Zn", "Zn", "Zn", "Zn", "Zn", "Zn", "Zn", "Zn", "Zn", "Zn", "Zn", "Zn", "As", "As", "As", "Zn", "As", "Zn", "Zn", "Zn", "As", "As", "As", "As", "In", "In", "In", "In", "Al", "Al", "Al", "Al", "As", "As", "As", "As", "As", "As", "As", "As", "In", "In", "In", "In", "Al", "As", "Al", "As", "Al", "As", "Al", "As", "As", "As", "As", "As", "In", "In", "In", "In", "Al", "As", "Al", "As", "Al", "As", "Al", "As", "As", "As", "As", "As", "In", "In", "In", "In", "Al", "As", "Al", "As", "Al", "As", "Al", "As", "As", "As", "As", "As", "In", "In", "In", "In", "Al", "Al", "Al", "Al", "As", "As", "As", "As", "Zn", "As", "As", "As", "In", "As", "In", "In", "Zn", "Zn", "Zn", "Zn", "Zn", "Zn", "Zn", "Zn", "Zn", "Zn", "Zn", "Zn", "Zn", "Zn", "Zn", "Zn", "Zn", "Zn", "Zn", "Zn", "Zn", "Zn", "Zn", "Zn", "Zn", "Zn", "Zn", "Zn", "Zn", "Zn", "Zn", "Zn", "Zn", "Zn", "Zn", "Zn", "Zn", "Zn", "Zn", "Zn", "Zn", "Zn", "Zn", "Zn", "Zn", "Zn", "Zn", "Zn", "Zn", "Zn", "Zn", "Zn", "Zn", "Zn", "Zn", "Zn", "Zn", "Zn"], "cartesian_positions_angstrom": [[-1.235, 5.715, -15.528], [1.511, 4.268, -15.512], [3.626, 5.964, -15.475], [-6.487, 10.428, -15.503], [-3.42, 3.955, -15.459], [-1.607, 8.352, -15.409], [-8.328, 6.11, -15.474], [-6.162, 7.611, -15.505], [1.245, 7.103, -15.417], [-10.73, 7.231, -15.434], [-3.735, 6.663, -15.394], [-5.876, 5.045, -15.352], [-4.055, 9.253, -15.353], [-8.557, 8.727, -15.307], [-0.6, 2.693, -15.284], [-0.334, 7.12, -13.459], [-8.049, 10.441, -13.389], [-0.17, 4.421, -13.387], [-10.334, 8.948, -13.348], [-9.771, 5.656, -13.29], [-2.279, 2.899, -13.329], [-2.632, 5.419, -13.284], [-5.888, 9.002, -13.328], [2.137, 5.624, -13.228], [-7.3, 4.871, -13.216], [-4.893, 3.949, -13.115], [-2.094, 7.535, -11.737], [-6.206, 7.397, -11.597], [-10.498, 7.387, -11.554], [-4.258, 5.966, -11.39], [-2.178, 1.477, -11.396], [4.075, 6.048, -11.274], [-8.31, 6.173, -11.201], [-0.13, 6.083, -11.073], [-4.144, 4.621, -9.356], [-8.306, 4.603, -9.354], [-8.284, 10.472, -9.357], [0.011, 4.518, -9.293], [-6.206, 8.875, -9.408], [-2.064, 8.924, -9.376], [-10.332, 8.875, -9.319], [-2.105, 3.022, -9.224], [-8.302, 11.78, -7.279], [-8.293, 5.896, -7.268], [-4.171, 5.923, -7.262], [-0.016, 5.897, -7.257], [-2.08, 7.266, -7.32], [-6.235, 7.278, -7.304], [-10.383, 7.235, -7.28], [-2.081, 1.318, -7.256], [-8.311, 4.554, -5.194], [-4.156, 4.554, -5.194], [-8.311, 10.455, -5.194], [0.0, 4.554, -5.194], [-6.233, 8.852, -5.194], [-6.233, 2.951, -5.194], [2.078, 2.951, -5.194], [-2.078, 2.951, -5.194], [-8.311, 5.901, -3.117], [-6.233, 7.249, -3.117], [-4.156, 5.901, -3.117], [-2.078, 7.249, -3.117], [4.156, 5.901, -3.117], [-10.389, 7.249, -3.117], [0.0, 5.901, -3.117], [-2.078, 1.348, -3.117], [-8.311, 4.554, -1.039], [-4.156, 4.554, -1.039], [-8.311, 10.455, -1.039], [0.0, 4.554, -1.039], [-6.233, 8.852, -1.039], [-6.233, 2.951, -1.039], [2.078, 2.951, -1.039], [-2.078, 2.951, -1.039], [-8.311, 5.901, 1.039], [-6.233, 7.249, 1.039], [-4.156, 5.901, 1.039], [-2.078, 7.249, 1.039], [4.156, 5.901, 1.039], [-10.389, 7.249, 1.039], [0.0, 5.901, 1.039], [-2.078, 1.348, 1.039], [-8.311, 4.554, 3.117], [-4.156, 4.554, 3.117], [-8.311, 10.455, 3.117], [0.0, 4.554, 3.117], [-6.233, 8.852, 3.117], [-6.233, 2.951, 3.117], [2.078, 2.951, 3.117], [-2.078, 2.951, 3.117], [-8.311, 5.901, 5.194], [-6.233, 7.249, 5.194], [-4.156, 5.901, 5.194], [-2.078, 7.249, 5.194], [4.156, 5.901, 5.194], [-10.389, 7.249, 5.194], [0.0, 5.901, 5.194], [-2.078, 1.348, 5.194], [-8.299, 10.422, 7.238], [-0.018, 4.524, 7.249], [-8.304, 4.558, 7.271], [-4.16, 4.576, 7.294], [-2.071, 8.866, 7.259], [-10.394, 8.847, 7.271], [-2.106, 2.936, 7.289], [-6.214, 8.821, 7.312], [-8.314, 11.778, 9.276], [-8.298, 5.958, 9.3], [-0.001, 5.835, 9.321], [-4.186, 5.95, 9.353], [-2.056, 7.221, 9.335], [-2.099, 1.285, 9.355], [-10.403, 7.233, 9.352], [-6.232, 7.322, 9.495], [-6.269, 8.955, 11.28], [-8.375, 4.55, 11.338], [-8.283, 10.404, 11.329], [-0.009, 4.42, 11.364], [-2.092, 8.828, 11.372], [-4.057, 4.603, 11.441], [-2.122, 2.762, 11.502], [-10.363, 8.742, 11.49], [-7.797, 6.001, 13.32], [-3.072, 6.178, 13.274], [-8.396, 11.726, 13.363], [-0.422, 5.376, 13.54], [-5.817, 10.291, 13.534], [-5.712, 7.52, 13.544], [-8.097, 8.596, 13.52], [-5.392, 4.88, 13.608], [1.556, 7.166, 13.67], [-10.296, 7.165, 13.628], [-0.294, 2.496, 13.662], [-1.006, 7.858, 13.714], [-3.464, 8.706, 13.811], [2.528, 5.504, 15.447], [-2.107, 5.11, 15.494], [-7.552, 10.207, 15.553], [-4.229, 3.552, 15.576], [-6.998, 4.596, 15.613], [0.37, 3.988, 15.644], [-9.401, 5.882, 15.653], [-4.53, 6.264, 15.665], [-9.688, 8.714, 15.691], [0.163, 6.739, 15.798], [-5.092, 8.938, 15.774], [0.628, 1.233, 15.758], [-7.169, 7.326, 15.789], [-1.824, 2.455, 15.891], [-2.322, 7.852, 15.99], [1.904, 4.133, 17.8], [1.678, 6.86, 17.982], [-8.129, 8.758, 17.846], [-8.405, 11.568, 17.806], [-0.271, 2.566, 17.958], [-5.614, 7.523, 17.936], [-5.954, 10.343, 17.773], [-10.293, 7.192, 17.923], [-3.108, 6.395, 17.92], [-3.443, 9.154, 17.915], [-7.86, 5.944, 17.844], [-0.591, 5.306, 17.85], [-0.753, 8.043, 17.986], [-5.357, 4.802, 17.756], [-2.781, 3.765, 17.88], [2.611, 5.532, 20.053], [-1.857, 2.442, 20.167], [-7.433, 10.159, 19.94], [0.642, 1.118, 20.049], [0.383, 4.008, 20.04], [-4.972, 8.948, 20.078], [-9.401, 5.8, 20.024], [-9.703, 8.622, 20.062], [-2.469, 7.882, 20.066], [-6.87, 4.664, 19.993], [-7.237, 7.405, 20.005], [0.135, 6.759, 20.14], [-4.374, 3.605, 20.022], [-4.713, 6.25, 20.057], [-2.086, 5.221, 20.043]]}, "structure_relaxed_in_r2scan": {"lattice_angstrom": [[4.156, 5.901, 0.0], [-12.467, 5.901, 0.0], [-1.676, -1.827, 37.675]], "species": ["Zn", "Zn", "Zn", "Zn", "Zn", "Zn", "Zn", "Zn", "Zn", "Zn", "Zn", "Zn", "Zn", "Zn", "Zn", "Zn", "Zn", "Zn", "Zn", "Zn", "Zn", "Zn", "Zn", "Zn", "Zn", "Zn", "As", "As", "As", "Zn", "As", "Zn", "Zn", "Zn", "As", "As", "As", "As", "In", "In", "In", "In", "Al", "Al", "Al", "Al", "As", "As", "As", "As", "As", "As", "As", "As", "In", "In", "In", "In", "Al", "As", "Al", "As", "Al", "As", "Al", "As", "As", "As", "As", "As", "In", "In", "In", "In", "Al", "As", "Al", "As", "Al", "As", "Al", "As", "As", "As", "As", "As", "In", "In", "In", "In", "Al", "As", "Al", "As", "Al", "As", "Al", "As", "As", "As", "As", "As", "In", "In", "In", "In", "Al", "Al", "Al", "Al", "As", "As", "As", "As", "Zn", "As", "As", "As", "In", "As", "In", "In", "Zn", "Zn", "Zn", "Zn", "Zn", "Zn", "Zn", "Zn", "Zn", "Zn", "Zn", "Zn", "Zn", "Zn", "Zn", "Zn", "Zn", "Zn", "Zn", "Zn", "Zn", "Zn", "Zn", "Zn", "Zn", "Zn", "Zn", "Zn", "Zn", "Zn", "Zn", "Zn", "Zn", "Zn", "Zn", "Zn", "Zn", "Zn", "Zn", "Zn", "Zn", "Zn", "Zn", "Zn", "Zn", "Zn", "Zn", "Zn", "Zn", "Zn", "Zn", "Zn", "Zn", "Zn", "Zn", "Zn", "Zn", "Zn"], "cartesian_positions_angstrom": [[-1.162, 5.681, -15.524], [1.475, 4.297, -15.525], [3.637, 5.973, -15.453], [-6.483, 10.481, -15.485], [-3.413, 3.994, -15.476], [-1.547, 8.353, -15.458], [-8.33, 6.145, -15.437], [-6.155, 7.669, -15.521], [1.251, 7.132, -15.468], [-10.732, 7.294, -15.435], [-3.702, 6.675, -15.417], [-5.896, 5.08, -15.339], [-4.019, 9.284, -15.372], [-8.566, 8.785, -15.336], [-0.63, 2.721, -15.344], [-0.36, 7.124, -13.472], [-8.035, 10.415, -13.398], [-0.14, 4.382, -13.409], [-10.27, 8.984, -13.321], [-9.772, 5.618, -13.241], [-2.25, 2.859, -13.321], [-2.625, 5.391, -13.27], [-5.832, 9.012, -13.316], [2.147, 5.637, -13.252], [-7.341, 4.75, -13.174], [-4.903, 3.95, -13.172], [-2.121, 7.532, -11.754], [-6.199, 7.403, -11.604], [-10.5, 7.385, -11.566], [-4.307, 5.913, -11.394], [-2.194, 1.441, -11.378], [4.072, 6.026, -11.306], [-8.297, 6.194, -11.204], [-0.154, 6.084, -11.062], [-4.155, 4.606, -9.336], [-8.299, 4.608, -9.347], [-8.286, 10.478, -9.35], [0.008, 4.508, -9.281], [-6.202, 8.89, -9.42], [-2.073, 8.909, -9.367], [-10.329, 8.876, -9.33], [-2.108, 3.02, -9.226], [-8.303, 11.783, -7.278], [-8.288, 5.902, -7.266], [-4.179, 5.92, -7.261], [-0.015, 5.892, -7.257], [-2.086, 7.256, -7.308], [-6.234, 7.288, -7.305], [-10.382, 7.236, -7.28], [-2.083, 1.315, -7.252], [-8.311, 4.554, -5.194], [-4.156, 4.554, -5.194], [-8.311, 10.455, -5.194], [0.0, 4.554, -5.194], [-6.233, 8.852, -5.194], [-6.233, 2.951, -5.194], [2.078, 2.951, -5.194], [-2.078, 2.951, -5.194], [-8.311, 5.901, -3.117], [-6.233, 7.249, -3.117], [-4.156, 5.901, -3.117], [-2.078, 7.249, -3.117], [4.156, 5.901, -3.117], [-10.389, 7.249, -3.117], [0.0, 5.901, -3.117], [-2.078, 1.348, -3.117], [-8.311, 4.554, -1.039], [-4.156, 4.554, -1.039], [-8.311, 10.455, -1.039], [0.0, 4.554, -1.039], [-6.233, 8.852, -1.039], [-6.233, 2.951, -1.039], [2.078, 2.951, -1.039], [-2.078, 2.951, -1.039], [-8.311, 5.901, 1.039], [-6.233, 7.249, 1.039], [-4.156, 5.901, 1.039], [-2.078, 7.249, 1.039], [4.156, 5.901, 1.039], [-10.389, 7.249, 1.039], [0.0, 5.901, 1.039], [-2.078, 1.348, 1.039], [-8.311, 4.554, 3.117], [-4.156, 4.554, 3.117], [-8.311, 10.455, 3.117], [0.0, 4.554, 3.117], [-6.233, 8.852, 3.117], [-6.233, 2.951, 3.117], [2.078, 2.951, 3.117], [-2.078, 2.951, 3.117], [-8.311, 5.901, 5.194], [-6.233, 7.249, 5.194], [-4.156, 5.901, 5.194], [-2.078, 7.249, 5.194], [4.156, 5.901, 5.194], [-10.389, 7.249, 5.194], [0.0, 5.901, 5.194], [-2.078, 1.348, 5.194], [-8.295, 10.427, 7.231], [-0.013, 4.518, 7.246], [-8.296, 4.561, 7.262], [-4.15, 4.584, 7.29], [-2.06, 8.871, 7.259], [-10.386, 8.847, 7.276], [-2.105, 2.936, 7.289], [-6.209, 8.829, 7.311], [-8.313, 11.792, 9.271], [-8.274, 5.972, 9.292], [0.001, 5.824, 9.326], [-4.181, 5.976, 9.347], [-2.039, 7.229, 9.325], [-2.105, 1.288, 9.341], [-10.392, 7.235, 9.344], [-6.223, 7.347, 9.483], [-6.256, 8.976, 11.288], [-8.362, 4.554, 11.305], [-8.281, 10.417, 11.296], [-0.014, 4.398, 11.374], [-2.049, 8.881, 11.338], [-4.027, 4.647, 11.427], [-2.137, 2.766, 11.503], [-10.331, 8.753, 11.491], [-7.807, 5.959, 13.34], [-3.119, 6.206, 13.371], [-8.354, 11.616, 13.431], [-0.446, 5.414, 13.526], [-5.855, 10.263, 13.6], [-5.694, 7.533, 13.552], [-8.074, 8.594, 13.524], [-5.399, 4.862, 13.613], [1.562, 7.154, 13.666], [-10.292, 7.159, 13.64], [-0.283, 2.425, 13.641], [-0.996, 7.889, 13.696], [-3.464, 8.796, 13.788], [2.507, 5.491, 15.474], [-2.122, 5.148, 15.572], [-7.557, 10.16, 15.633], [-4.241, 3.559, 15.616], [-6.964, 4.623, 15.685], [0.359, 3.962, 15.638], [-9.396, 5.836, 15.677], [-4.6, 6.264, 15.712], [-9.703, 8.689, 15.706], [0.145, 6.755, 15.798], [-5.039, 8.945, 15.815], [0.61, 1.181, 15.762], [-7.173, 7.369, 15.786], [-1.844, 2.484, 15.841], [-2.365, 7.85, 15.96], [1.901, 4.09, 17.843], [1.678, 6.844, 17.942], [-8.124, 8.736, 17.832], [-8.397, 11.553, 17.849], [-0.288, 2.529, 17.91], [-5.602, 7.538, 17.943], [-5.944, 10.311, 17.827], [-10.298, 7.189, 17.915], [-3.086, 6.377, 17.904], [-3.417, 9.136, 17.924], [-7.855, 5.959, 17.838], [-0.555, 5.305, 17.888], [-0.794, 8.058, 17.954], [-5.322, 4.815, 17.812], [-2.762, 3.73, 17.901], [2.578, 5.516, 20.056], [-1.869, 2.408, 20.118], [-7.446, 10.126, 19.979], [0.62, 1.137, 20.042], [0.386, 3.949, 20.034], [-4.977, 8.956, 20.083], [-9.427, 5.807, 20.02], [-9.678, 8.607, 20.058], [-2.478, 7.867, 20.051], [-6.882, 4.658, 19.979], [-7.23, 7.395, 19.993], [0.086, 6.78, 20.106], [-4.352, 3.577, 20.029], [-4.706, 6.258, 20.045], [-2.092, 5.195, 20.048]]}}, {"contact_face": "(10-10)", "contact_strains_percent": [3.5, -5.8], "area_angstrom2": 98.1, "formula": "Al24As52In26Zn91", "electron_barrier_eV": 0.56, "hole_barrier_eV": 0.8, "interface_energy_J_per_m2": 0.63, "k_mesh": [4, 4, 1], "largest_force_eV_per_angstrom": 0.059, "relaxation_settled": true, "thickest_mixed_layer_angstrom": 0.2, "contact_atoms": 91, "contact_atoms_over_3.6_angstrom_from_the_semiconductors": 63, "structure_from_the_learned_potential": {"lattice_angstrom": [[8.311, 5.901, 0.0], [-8.311, 5.901, 0.0], [0.647, 2.932, 40.625]], "species": ["Zn", "Zn", "Zn", "Zn", "Zn", "Zn", "Zn", "Zn", "Zn", "Zn", "Zn", "Zn", "Zn", "Zn", "Zn", "Zn", "Zn", "Zn", "Zn", "Zn", "Zn", "Zn", "Zn", "Zn", "Zn", "Zn", "Zn", "Zn", "In", "In", "As", "In", "As", "In", "As", "As", "As", "Al", "Al", "Al", "As", "As", "As", "Al", "As", "As", "As", "As", "In", "In", "In", "In", "Al", "Al", "Al", "Al", "As", "As", "As", "As", "As", "As", "As", "As", "In", "In", "In", "In", "Al", "As", "Al", "As", "Al", "As", "Al", "As", "As", "As", "As", "As", "In", "In", "In", "In", "Al", "As", "Al", "As", "Al", "As", "Al", "As", "As", "As", "As", "As", "In", "In", "In", "In", "Al", "As", "Al", "As", "Al", "As", "Al", "As", "As", "As", "As", "As", "In", "In", "In", "In", "Al", "Al", "Al", "Al", "As", "As", "As", "As", "As", "As", "Zn", "Zn", "As", "As", "In", "In", "Zn", "Zn", "Zn", "Zn", "Zn", "Zn", "Zn", "Zn", "Zn", "Zn", "Zn", "Zn", "Zn", "Zn", "Zn", "Zn", "Zn", "Zn", "Zn", "Zn", "Zn", "Zn", "Zn", "Zn", "Zn", "Zn", "Zn", "Zn", "Zn", "Zn", "Zn", "Zn", "Zn", "Zn", "Zn", "Zn", "Zn", "Zn", "Zn", "Zn", "Zn", "Zn", "Zn", "Zn", "Zn", "Zn", "Zn", "Zn", "Zn", "Zn", "Zn", "Zn", "Zn", "Zn", "Zn", "Zn", "Zn", "Zn", "Zn", "Zn", "Zn"], "cartesian_positions_angstrom": [[-1.091, 7.792, -18.35], [2.44, 2.371, -18.195], [-2.044, 2.686, -18.4], [3.692, 7.365, -18.356], [-4.225, 3.958, -17.645], [0.054, 1.146, -18.024], [1.134, 6.471, -17.837], [-3.555, 6.867, -18.06], [1.703, 8.989, -17.831], [-3.132, 9.492, -17.594], [0.192, 4.047, -17.891], [-6.043, 5.726, -17.752], [5.931, 6.045, -17.76], [2.471, 4.546, -16.703], [-0.535, 10.232, -17.424], [-2.116, 4.841, -16.729], [0.188, 8.177, -15.908], [-0.74, 2.717, -15.963], [1.504, 1.493, -15.838], [5.032, 7.91, -16.006], [-2.167, 7.264, -15.914], [2.583, 7.071, -15.834], [-4.467, 8.422, -15.764], [1.3, 10.684, -15.64], [4.584, 5.381, -15.59], [0.004, 5.621, -15.543], [-4.433, 5.808, -15.541], [7.209, 6.141, -15.389], [2.108, 8.668, -13.673], [-2.016, 8.679, -13.629], [-0.092, 10.554, -13.544], [2.102, 2.91, -13.556], [-4.232, 4.539, -13.464], [-2.108, 2.976, -13.566], [0.043, 4.531, -13.386], [4.258, 4.465, -13.366], [2.076, 7.238, -11.465], [4.175, 5.9, -11.381], [0.01, 11.838, -11.409], [-4.161, 5.874, -11.401], [6.233, 7.266, -11.489], [-6.216, 7.241, -11.458], [-2.058, 7.196, -11.463], [0.017, 5.877, -11.345], [-0.006, 10.456, -9.363], [4.161, 4.555, -9.324], [-4.145, 4.552, -9.328], [0.014, 4.536, -9.298], [-2.08, 8.845, -9.395], [2.081, 8.866, -9.38], [2.09, 2.943, -9.358], [-2.074, 2.949, -9.368], [-0.002, 11.799, -7.273], [4.155, 5.909, -7.257], [-4.149, 5.907, -7.26], [0.002, 5.912, -7.252], [2.078, 7.261, -7.293], [-2.074, 7.26, -7.29], [-6.231, 7.241, -7.277], [6.235, 7.248, -7.284], [-4.156, 4.554, -5.194], [0.0, 10.455, -5.194], [0.0, 4.554, -5.194], [4.156, 4.554, -5.194], [2.078, 8.852, -5.194], [-2.078, 8.852, -5.194], [-2.078, 2.951, -5.194], [2.078, 2.951, -5.194], [-4.156, 5.901, -3.117], [2.078, 7.249, -3.117], [8.311, 5.901, -3.117], [-2.078, 7.249, -3.117], [0.0, 5.901, -3.117], [6.233, 7.249, -3.117], [4.156, 5.901, -3.117], [-6.233, 7.249, -3.117], [-4.156, 4.554, -1.039], [0.0, 10.455, -1.039], [0.0, 4.554, -1.039], [4.156, 4.554, -1.039], [2.078, 8.852, -1.039], [-2.078, 8.852, -1.039], [-2.078, 2.951, -1.039], [2.078, 2.951, -1.039], [-4.156, 5.901, 1.039], [2.078, 7.249, 1.039], [8.311, 5.901, 1.039], [-2.078, 7.249, 1.039], [0.0, 5.901, 1.039], [6.233, 7.249, 1.039], [4.156, 5.901, 1.039], [-6.233, 7.249, 1.039], [-4.156, 4.554, 3.117], [0.0, 10.455, 3.117], [0.0, 4.554, 3.117], [4.156, 4.554, 3.117], [2.078, 8.852, 3.117], [-2.078, 8.852, 3.117], [-2.078, 2.951, 3.117], [2.078, 2.951, 3.117], [-4.156, 5.901, 5.194], [2.078, 7.249, 5.194], [8.311, 5.901, 5.194], [-2.078, 7.249, 5.194], [0.0, 5.901, 5.194], [6.233, 7.249, 5.194], [4.156, 5.901, 5.194], [-6.233, 7.249, 5.194], [-4.15, 4.529, 7.25], [0.01, 10.416, 7.236], [4.139, 4.537, 7.256], [-0.005, 4.567, 7.272], [-2.089, 8.841, 7.299], [-2.063, 2.937, 7.289], [2.06, 2.939, 7.288], [2.083, 8.822, 7.292], [-4.178, 5.9, 9.279], [0.046, 11.743, 9.289], [4.134, 5.93, 9.274], [-0.002, 5.945, 9.311], [6.269, 7.169, 9.347], [-6.242, 7.241, 9.397], [-2.115, 7.278, 9.511], [2.077, 7.289, 9.44], [-4.082, 4.453, 11.331], [0.031, 10.238, 11.258], [-2.113, 8.912, 11.364], [2.076, 8.77, 11.338], [-0.03, 4.51, 11.33], [4.096, 4.54, 11.3], [-2.002, 2.729, 11.502], [2.076, 2.813, 11.593], [-2.239, 6.217, 12.197], [-0.483, 11.826, 13.036], [3.125, 6.049, 13.006], [5.517, 4.558, 13.402], [0.116, 5.69, 13.444], [1.615, 10.447, 13.444], [3.845, 8.588, 13.314], [-1.016, 8.154, 13.617], [-3.611, 8.021, 13.761], [-4.291, 5.357, 13.736], [5.974, 7.286, 13.843], [-6.051, 7.159, 13.716], [0.031, 2.473, 13.912], [1.481, 7.792, 13.877], [-2.189, 6.033, 14.871], [0.171, 9.543, 15.674], [-3.065, 3.717, 15.464], [4.018, 4.04, 15.581], [1.945, 5.395, 15.267], [-0.501, 4.284, 15.717], [6.454, 5.343, 15.564], [1.672, 2.759, 15.898], [4.054, 6.999, 15.404], [-7.55, 6.13, 15.447], [-2.169, 8.432, 16.071], [0.057, 6.996, 15.966], [-4.491, 7.111, 16.003], [-1.397, 1.872, 16.305], [-5.592, 3.56, 15.55], [-4.187, 5.158, 17.692], [1.733, 7.571, 18.678], [-6.212, 6.75, 17.88], [-0.743, 8.478, 18.279], [0.293, 2.625, 18.218], [5.382, 4.262, 17.866], [-2.125, 3.514, 18.183], [3.37, 5.915, 17.579], [-3.394, 7.648, 18.577], [1.606, 10.017, 17.832], [2.854, 3.392, 18.141], [-0.367, 11.654, 17.717], [0.83, 5.27, 17.79], [5.723, 6.818, 18.477], [-1.712, 6.021, 17.52], [3.867, 8.455, 17.614], [-4.867, 6.57, 20.504], [0.556, 8.927, 20.586], [1.439, 2.303, 20.651], [-1.436, 10.497, 19.871], [-0.626, 3.834, 20.319], [4.71, 5.866, 20.587], [-2.667, 5.423, 19.922], [2.777, 7.519, 21.134], [-4.281, 9.201, 20.47], [1.017, 11.554, 20.108], [2.116, 5.101, 19.98], [7.25, 7.066, 20.83], [-0.128, 6.42, 20.072], [5.165, 8.469, 20.612], [-1.945, 7.966, 21.01], [3.087, 9.836, 19.965]]}, "structure_relaxed_in_r2scan": {"lattice_angstrom": [[8.311, 5.901, 0.0], [-8.311, 5.901, 0.0], [0.521, 2.858, 40.611]], "species": ["Zn", "Zn", "Zn", "Zn", "Zn", "Zn", "Zn", "Zn", "Zn", "Zn", "Zn", "Zn", "Zn", "Zn", "Zn", "Zn", "Zn", "Zn", "Zn", "Zn", "Zn", "Zn", "Zn", "Zn", "Zn", "Zn", "Zn", "Zn", "In", "In", "As", "In", "As", "In", "As", "As", "As", "Al", "Al", "Al", "As", "As", "As", "Al", "As", "As", "As", "As", "In", "In", "In", "In", "Al", "Al", "Al", "Al", "As", "As", "As", "As", "As", "As", "As", "As", "In", "In", "In", "In", "Al", "As", "Al", "As", "Al", "As", "Al", "As", "As", "As", "As", "As", "In", "In", "In", "In", "Al", "As", "Al", "As", "Al", "As", "Al", "As", "As", "As", "As", "As", "In", "In", "In", "In", "Al", "As", "Al", "As", "Al", "As", "Al", "As", "As", "As", "As", "As", "In", "In", "In", "In", "Al", "Al", "Al", "Al", "As", "As", "As", "As", "As", "As", "Zn", "Zn", "As", "As", "In", "In", "Zn", "Zn", "Zn", "Zn", "Zn", "Zn", "Zn", "Zn", "Zn", "Zn", "Zn", "Zn", "Zn", "Zn", "Zn", "Zn", "Zn", "Zn", "Zn", "Zn", "Zn", "Zn", "Zn", "Zn", "Zn", "Zn", "Zn", "Zn", "Zn", "Zn", "Zn", "Zn", "Zn", "Zn", "Zn", "Zn", "Zn", "Zn", "Zn", "Zn", "Zn", "Zn", "Zn", "Zn", "Zn", "Zn", "Zn", "Zn", "Zn", "Zn", "Zn", "Zn", "Zn", "Zn", "Zn", "Zn", "Zn", "Zn", "Zn", "Zn", "Zn"], "cartesian_positions_angstrom": [[-1.063, 7.775, -18.3], [2.464, 2.38, -18.179], [-2.038, 2.696, -18.41], [3.729, 7.368, -18.339], [-4.228, 3.941, -17.599], [0.093, 1.176, -18.037], [1.176, 6.473, -17.859], [-3.526, 6.879, -18.09], [1.695, 8.989, -17.928], [-3.133, 9.498, -17.562], [0.203, 4.052, -17.913], [-6.011, 5.718, -17.772], [5.945, 6.043, -17.733], [2.484, 4.536, -16.704], [-0.489, 10.248, -17.462], [-2.109, 4.856, -16.764], [0.205, 8.162, -15.954], [-0.718, 2.723, -15.966], [1.505, 1.489, -15.809], [5.05, 7.917, -16.013], [-2.156, 7.238, -15.905], [2.593, 7.072, -15.84], [-4.456, 8.387, -15.745], [1.278, 10.691, -15.65], [4.566, 5.427, -15.549], [0.034, 5.582, -15.589], [-4.4, 5.749, -15.587], [7.245, 6.118, -15.426], [2.073, 8.654, -13.686], [-2.026, 8.669, -13.639], [-0.116, 10.554, -13.531], [2.072, 2.936, -13.541], [-4.279, 4.54, -13.461], [-2.137, 2.999, -13.576], [0.015, 4.554, -13.386], [4.254, 4.446, -13.348], [2.056, 7.239, -11.453], [4.157, 5.897, -11.378], [-0.011, 11.842, -11.411], [-4.184, 5.881, -11.403], [6.212, 7.273, -11.487], [-6.238, 7.249, -11.443], [-2.081, 7.2, -11.448], [-0.006, 5.883, -11.339], [-0.016, 10.462, -9.359], [4.151, 4.559, -9.311], [-4.158, 4.555, -9.325], [0.001, 4.535, -9.29], [-2.09, 8.851, -9.4], [2.071, 8.87, -9.386], [2.081, 2.949, -9.361], [-2.086, 2.952, -9.377], [-0.004, 11.802, -7.274], [4.151, 5.915, -7.256], [-4.151, 5.909, -7.262], [-0.002, 5.915, -7.253], [2.074, 7.268, -7.291], [-2.078, 7.268, -7.29], [-6.234, 7.249, -7.277], [6.233, 7.257, -7.285], [-4.156, 4.554, -5.194], [0.0, 10.455, -5.194], [0.0, 4.554, -5.194], [4.156, 4.554, -5.194], [2.078, 8.852, -5.194], [-2.078, 8.852, -5.194], [-2.078, 2.951, -5.194], [2.078, 2.951, -5.194], [-4.156, 5.901, -3.117], [2.078, 7.249, -3.117], [8.311, 5.901, -3.117], [-2.078, 7.249, -3.117], [0.0, 5.901, -3.117], [6.233, 7.249, -3.117], [4.156, 5.901, -3.117], [-6.233, 7.249, -3.117], [-4.156, 4.554, -1.039], [0.0, 10.455, -1.039], [0.0, 4.554, -1.039], [4.156, 4.554, -1.039], [2.078, 8.852, -1.039], [-2.078, 8.852, -1.039], [-2.078, 2.951, -1.039], [2.078, 2.951, -1.039], [-4.156, 5.901, 1.039], [2.078, 7.249, 1.039], [8.311, 5.901, 1.039], [-2.078, 7.249, 1.039], [0.0, 5.901, 1.039], [6.233, 7.249, 1.039], [4.156, 5.901, 1.039], [-6.233, 7.249, 1.039], [-4.156, 4.554, 3.117], [0.0, 10.455, 3.117], [0.0, 4.554, 3.117], [4.156, 4.554, 3.117], [2.078, 8.852, 3.117], [-2.078, 8.852, 3.117], [-2.078, 2.951, 3.117], [2.078, 2.951, 3.117], [-4.156, 5.901, 5.194], [2.078, 7.249, 5.194], [8.311, 5.901, 5.194], [-2.078, 7.249, 5.194], [0.0, 5.901, 5.194], [6.233, 7.249, 5.194], [4.156, 5.901, 5.194], [-6.233, 7.249, 5.194], [-4.143, 4.528, 7.24], [0.012, 10.422, 7.226], [4.153, 4.54, 7.244], [0.008, 4.568, 7.27], [-2.078, 8.838, 7.309], [-2.051, 2.943, 7.293], [2.075, 2.939, 7.302], [2.083, 8.825, 7.301], [-4.138, 5.896, 9.279], [0.06, 11.749, 9.292], [4.142, 5.945, 9.267], [0.02, 5.94, 9.33], [6.283, 7.177, 9.33], [-6.209, 7.229, 9.392], [-2.086, 7.287, 9.493], [2.09, 7.306, 9.437], [-4.027, 4.476, 11.324], [0.048, 10.268, 11.26], [-2.07, 8.902, 11.387], [2.069, 8.782, 11.354], [0.034, 4.476, 11.329], [4.129, 4.545, 11.278], [-1.971, 2.742, 11.495], [2.132, 2.8, 11.602], [-2.237, 6.206, 12.238], [-0.483, 11.755, 13.14], [3.113, 6.018, 13.009], [5.479, 4.598, 13.408], [0.138, 5.715, 13.42], [1.655, 10.46, 13.471], [3.871, 8.605, 13.276], [-1.006, 8.086, 13.628], [-3.614, 8.042, 13.751], [-4.274, 5.364, 13.763], [5.971, 7.288, 13.842], [-6.052, 7.146, 13.741], [0.014, 2.455, 13.926], [1.509, 7.808, 13.857], [-2.153, 6.031, 14.913], [0.187, 9.55, 15.572], [-3.028, 3.709, 15.442], [4.034, 4.051, 15.533], [1.986, 5.453, 15.286], [-0.446, 4.299, 15.702], [6.479, 5.305, 15.584], [1.709, 2.802, 15.849], [4.045, 7.062, 15.427], [-7.546, 6.139, 15.522], [-2.15, 8.442, 16.044], [0.112, 7.033, 16.0], [-4.487, 7.144, 16.027], [-1.414, 1.842, 16.313], [-5.575, 3.517, 15.551], [-4.199, 5.16, 17.671], [1.746, 7.574, 18.727], [-6.214, 6.776, 17.942], [-0.73, 8.513, 18.255], [0.313, 2.712, 18.16], [5.363, 4.243, 17.853], [-2.13, 3.49, 18.162], [3.395, 5.934, 17.602], [-3.416, 7.631, 18.553], [1.601, 10.012, 17.791], [2.854, 3.415, 18.081], [-0.376, 11.693, 17.795], [0.855, 5.282, 17.762], [5.693, 6.802, 18.501], [-1.655, 6.026, 17.583], [3.881, 8.468, 17.632], [-4.909, 6.546, 20.468], [0.482, 8.869, 20.59], [1.397, 2.276, 20.625], [-1.498, 10.477, 19.882], [-0.69, 3.751, 20.308], [4.67, 5.849, 20.638], [-2.739, 5.36, 19.9], [2.757, 7.494, 21.151], [-4.34, 9.186, 20.41], [0.989, 11.509, 20.119], [2.08, 5.072, 19.958], [7.201, 7.022, 20.805], [-0.2, 6.365, 20.004], [5.133, 8.472, 20.57], [-2.056, 7.901, 20.961], [3.031, 9.824, 19.956]]}}, {"contact_face": "(10-10)", "contact_strains_percent": [3.3, -5.6], "area_angstrom2": 98.1, "formula": "Al24As52In26Zn95", "electron_barrier_eV": 0.68, "hole_barrier_eV": 0.68, "interface_energy_J_per_m2": 0.73, "k_mesh": [4, 2, 1], "largest_force_eV_per_angstrom": 0.032, "relaxation_settled": true, "thickest_mixed_layer_angstrom": 1.8, "contact_atoms": 95, "contact_atoms_over_3.6_angstrom_from_the_semiconductors": 64, "structure_from_the_learned_potential": {"lattice_angstrom": [[4.156, 5.901, 0.0], [-12.467, 5.901, 0.0], [-1.668, 3.981, 41.281]], "species": ["Zn", "Zn", "Zn", "Zn", "Zn", "Zn", "Zn", "Zn", "Zn", "Zn", "Zn", "Zn", "Zn", "Zn", "Zn", "Zn", "Zn", "Zn", "Zn", "Zn", "Zn", "Zn", "Zn", "Zn", "Zn", "Zn", "Zn", "Zn", "Zn", "Zn", "Zn", "Zn", "In", "In", "As", "In", "In", "As", "As", "As", "As", "As", "Al", "Al", "As", "Al", "As", "Al", "As", "As", "As", "As", "In", "In", "In", "In", "Al", "Al", "Al", "Al", "As", "As", "As", "As", "As", "As", "As", "As", "In", "In", "In", "In", "Al", "As", "Al", "As", "Al", "As", "Al", "As", "As", "As", "As", "As", "In", "In", "In", "In", "Al", "As", "Al", "As", "Al", "As", "Al", "As", "As", "As", "As", "As", "In", "In", "In", "In", "Al", "As", "Al", "As", "Al", "As", "Al", "As", "As", "As", "As", "As", "In", "In", "In", "In", "Al", "Al", "Al", "Al", "As", "As", "As", "As", "As", "Zn", "Zn", "As", "Zn", "As", "As", "In", "In", "Zn", "Zn", "Zn", "Zn", "Zn", "Zn", "Zn", "Zn", "Zn", "Zn", "Zn", "Zn", "Zn", "Zn", "Zn", "Zn", "Zn", "Zn", "Zn", "Zn", "Zn", "Zn", "Zn", "Zn", "Zn", "Zn", "Zn", "Zn", "Zn", "Zn", "Zn", "Zn", "Zn", "Zn", "Zn", "Zn", "Zn", "Zn", "Zn", "Zn", "Zn", "Zn", "Zn", "Zn", "Zn", "Zn", "Zn", "Zn", "Zn", "Zn", "Zn", "Zn", "Zn", "Zn", "Zn", "Zn", "Zn", "Zn", "Zn", "Zn"], "cartesian_positions_angstrom": [[-9.742, 7.707, -18.579], [-7.046, 8.48, -18.592], [-2.661, 7.305, -18.472], [-6.074, 3.999, -18.545], [-1.703, 2.805, -18.477], [-7.894, 5.898, -18.549], [-5.242, 6.647, -18.564], [-0.838, 5.493, -18.602], [-10.447, 5.187, -18.338], [-0.072, 7.979, -18.431], [0.899, 3.642, -18.51], [-8.881, 10.304, -18.56], [-3.499, 4.761, -18.491], [0.146, 1.017, -18.417], [-4.498, 9.226, -18.293], [1.772, 6.085, -17.917], [-2.004, 4.49, -16.356], [-10.041, 9.328, -16.374], [-6.419, 5.508, -16.329], [-8.224, 7.445, -16.268], [-3.132, 8.745, -16.166], [-4.669, 3.61, -16.227], [-7.36, 10.0, -16.14], [-0.244, 2.541, -16.153], [-5.638, 7.987, -16.16], [-2.834, 1.822, -15.952], [-1.307, 6.96, -15.984], [-10.796, 6.74, -15.976], [-8.954, 4.96, -15.823], [0.542, 5.2, -15.661], [3.249, 5.962, -15.471], [-3.91, 6.163, -15.488], [-2.001, 8.878, -13.572], [-6.27, 8.865, -13.581], [-8.419, 10.482, -13.483], [-2.046, 2.956, -13.545], [-10.394, 8.692, -13.589], [-8.3, 4.517, -13.442], [-4.088, 4.657, -13.452], [0.072, 4.487, -13.351], [-2.029, 7.258, -11.49], [-6.262, 7.248, -11.495], [-8.302, 5.856, -11.392], [-8.333, 11.777, -11.387], [-2.073, 1.35, -11.458], [-4.142, 5.954, -11.387], [-10.384, 7.164, -11.46], [0.028, 5.893, -11.36], [-8.32, 10.438, -9.328], [-4.144, 4.587, -9.335], [-8.299, 4.532, -9.324], [0.012, 4.547, -9.31], [-2.048, 8.859, -9.382], [-6.236, 8.847, -9.384], [-2.078, 2.967, -9.37], [-10.392, 8.828, -9.388], [-8.31, 5.901, -7.262], [-8.316, 11.804, -7.262], [-4.151, 5.917, -7.255], [0.006, 5.908, -7.251], [-2.067, 7.259, -7.29], [-2.077, 1.357, -7.286], [-6.234, 7.254, -7.289], [-10.39, 7.244, -7.287], [-8.311, 4.554, -5.194], [-4.156, 4.554, -5.194], [-8.311, 10.455, -5.194], [0.0, 4.554, -5.194], [-6.233, 8.852, -5.194], [-6.233, 2.951, -5.194], [2.078, 2.951, -5.194], [-2.078, 2.951, -5.194], [-8.311, 5.901, -3.117], [-6.233, 7.249, -3.117], [-4.156, 5.901, -3.117], [-2.078, 7.249, -3.117], [4.156, 5.901, -3.117], [-10.389, 7.249, -3.117], [0.0, 5.901, -3.117], [-2.078, 1.348, -3.117], [-8.311, 4.554, -1.039], [-4.156, 4.554, -1.039], [-8.311, 10.455, -1.039], [0.0, 4.554, -1.039], [-6.233, 8.852, -1.039], [-6.233, 2.951, -1.039], [2.078, 2.951, -1.039], [-2.078, 2.951, -1.039], [-8.311, 5.901, 1.039], [-6.233, 7.249, 1.039], [-4.156, 5.901, 1.039], [-2.078, 7.249, 1.039], [4.156, 5.901, 1.039], [-10.389, 7.249, 1.039], [0.0, 5.901, 1.039], [-2.078, 1.348, 1.039], [-8.311, 4.554, 3.117], [-4.156, 4.554, 3.117], [-8.311, 10.455, 3.117], [0.0, 4.554, 3.117], [-6.233, 8.852, 3.117], [-6.233, 2.951, 3.117], [2.078, 2.951, 3.117], [-2.078, 2.951, 3.117], [-8.311, 5.901, 5.194], [-6.233, 7.249, 5.194], [-4.156, 5.901, 5.194], [-2.078, 7.249, 5.194], [4.156, 5.901, 5.194], [-10.389, 7.249, 5.194], [0.0, 5.901, 5.194], [-2.078, 1.348, 5.194], [-8.315, 10.426, 7.236], [-0.01, 4.541, 7.266], [-4.158, 4.545, 7.252], [-8.304, 4.555, 7.258], [-6.225, 8.845, 7.289], [-2.084, 2.934, 7.29], [-2.083, 8.831, 7.304], [-10.4, 8.828, 7.296], [-8.307, 11.731, 9.309], [-4.165, 5.951, 9.265], [-0.028, 5.897, 9.314], [-8.317, 5.926, 9.303], [-2.073, 1.282, 9.369], [-6.231, 7.287, 9.428], [-10.426, 7.238, 9.412], [-2.08, 7.27, 9.453], [-8.296, 10.204, 11.259], [-2.149, 8.888, 11.218], [-10.37, 8.774, 11.228], [-4.204, 4.447, 11.24], [-6.236, 8.778, 11.328], [-8.28, 4.498, 11.33], [0.024, 4.502, 11.397], [-2.078, 2.803, 11.495], [-7.575, 6.752, 13.031], [-5.98, 10.667, 13.141], [4.205, 6.029, 12.957], [-0.807, 5.907, 13.243], [2.025, 4.399, 13.221], [-3.764, 5.993, 13.05], [-5.942, 4.496, 13.335], [-4.242, 2.468, 13.496], [-10.178, 7.381, 13.428], [-2.55, 7.974, 13.67], [-5.177, 8.165, 13.672], [1.979, 7.018, 13.652], [0.035, 2.607, 13.594], [-5.57, 9.972, 15.573], [-2.853, 3.659, 15.472], [-2.074, 6.164, 15.505], [2.68, 5.346, 15.499], [-0.252, 4.393, 15.541], [-11.42, 6.057, 15.483], [-7.246, 4.858, 15.554], [-4.685, 5.527, 15.534], [-8.091, 9.398, 15.897], [1.843, 2.836, 15.596], [-8.925, 6.797, 15.713], [-5.455, 2.905, 15.846], [0.582, 6.94, 15.849], [-3.838, 8.068, 15.985], [-6.416, 7.448, 16.028], [-0.936, 1.913, 15.977], [-2.385, 7.79, 18.277], [-4.98, 7.05, 18.247], [-3.949, 2.648, 18.057], [-8.578, 10.847, 18.138], [-7.601, 6.355, 18.12], [1.302, 4.201, 17.754], [-10.163, 5.624, 17.864], [-1.381, 3.401, 18.048], [-4.181, 9.684, 18.043], [-6.754, 8.981, 18.222], [-5.764, 4.517, 17.874], [2.026, 6.712, 18.178], [-9.383, 8.248, 18.201], [-0.627, 5.933, 17.986], [0.556, 1.638, 18.116], [-3.186, 5.226, 17.875], [-3.756, 8.264, 20.494], [-6.341, 7.528, 20.536], [-1.118, 9.033, 20.432], [2.431, 5.284, 20.374], [-8.94, 6.794, 20.482], [-0.13, 4.54, 20.244], [-7.366, 11.971, 20.327], [-2.723, 3.845, 20.4], [-5.541, 10.141, 20.417], [-8.174, 9.396, 20.455], [-7.098, 4.937, 20.318], [0.634, 7.158, 20.429], [-10.78, 8.625, 20.576], [-1.938, 6.392, 20.516], [-0.896, 2.013, 20.448], [-4.512, 5.655, 20.448]]}, "structure_relaxed_in_r2scan": {"lattice_angstrom": [[4.156, 5.901, 0.0], [-12.467, 5.901, 0.0], [-1.784, 3.964, 41.355]], "species": ["Zn", "Zn", "Zn", "Zn", "Zn", "Zn", "Zn", "Zn", "Zn", "Zn", "Zn", "Zn", "Zn", "Zn", "Zn", "Zn", "Zn", "Zn", "Zn", "Zn", "Zn", "Zn", "Zn", "Zn", "Zn", "Zn", "Zn", "Zn", "Zn", "Zn", "Zn", "Zn", "In", "In", "As", "In", "In", "As", "As", "As", "As", "As", "Al", "Al", "As", "Al", "As", "Al", "As", "As", "As", "As", "In", "In", "In", "In", "Al", "Al", "Al", "Al", "As", "As", "As", "As", "As", "As", "As", "As", "In", "In", "In", "In", "Al", "As", "Al", "As", "Al", "As", "Al", "As", "As", "As", "As", "As", "In", "In", "In", "In", "Al", "As", "Al", "As", "Al", "As", "Al", "As", "As", "As", "As", "As", "In", "In", "In", "In", "Al", "As", "Al", "As", "Al", "As", "Al", "As", "As", "As", "As", "As", "In", "In", "In", "In", "Al", "Al", "Al", "Al", "As", "As", "As", "As", "As", "Zn", "Zn", "As", "Zn", "As", "As", "In", "In", "Zn", "Zn", "Zn", "Zn", "Zn", "Zn", "Zn", "Zn", "Zn", "Zn", "Zn", "Zn", "Zn", "Zn", "Zn", "Zn", "Zn", "Zn", "Zn", "Zn", "Zn", "Zn", "Zn", "Zn", "Zn", "Zn", "Zn", "Zn", "Zn", "Zn", "Zn", "Zn", "Zn", "Zn", "Zn", "Zn", "Zn", "Zn", "Zn", "Zn", "Zn", "Zn", "Zn", "Zn", "Zn", "Zn", "Zn", "Zn", "Zn", "Zn", "Zn", "Zn", "Zn", "Zn", "Zn", "Zn", "Zn", "Zn", "Zn", "Zn"], "cartesian_positions_angstrom": [[-9.712, 7.681, -18.622], [-7.076, 8.433, -18.661], [-2.699, 7.263, -18.626], [-6.077, 3.938, -18.649], [-1.669, 2.805, -18.577], [-7.909, 5.827, -18.642], [-5.259, 6.579, -18.643], [-0.83, 5.436, -18.647], [-10.459, 5.116, -18.663], [-0.062, 7.956, -18.564], [0.959, 3.628, -18.617], [-8.885, 10.305, -18.659], [-3.484, 4.709, -18.589], [0.155, 0.997, -18.561], [-4.516, 9.177, -18.427], [1.778, 6.094, -18.01], [-2.019, 4.398, -16.392], [-10.02, 9.303, -16.376], [-6.403, 5.473, -16.385], [-8.205, 7.381, -16.326], [-3.085, 8.737, -16.225], [-4.646, 3.577, -16.322], [-7.326, 9.962, -16.293], [-0.194, 2.506, -16.213], [-5.596, 7.978, -16.126], [-2.797, 1.768, -15.941], [-1.286, 6.906, -16.106], [-10.774, 6.67, -16.048], [-8.912, 4.904, -15.784], [0.554, 5.159, -15.652], [3.335, 5.879, -15.493], [-3.885, 6.083, -15.54], [-2.027, 8.984, -13.549], [-6.335, 8.885, -13.551], [-8.456, 10.487, -13.42], [-2.093, 2.996, -13.534], [-10.412, 8.692, -13.564], [-8.366, 4.53, -13.372], [-4.099, 4.719, -13.413], [0.053, 4.486, -13.333], [-2.043, 7.293, -11.497], [-6.293, 7.257, -11.464], [-8.336, 5.871, -11.34], [-8.363, 11.794, -11.35], [-2.096, 1.378, -11.442], [-4.16, 5.989, -11.347], [-10.414, 7.18, -11.422], [0.009, 5.914, -11.357], [-8.335, 10.449, -9.301], [-4.152, 4.604, -9.313], [-8.311, 4.533, -9.292], [-0.002, 4.568, -9.303], [-2.055, 8.876, -9.386], [-6.254, 8.862, -9.379], [-2.089, 2.988, -9.367], [-10.411, 8.85, -9.38], [-8.317, 5.91, -7.25], [-8.324, 11.816, -7.25], [-4.158, 5.929, -7.244], [-0.002, 5.919, -7.246], [-2.073, 7.273, -7.292], [-2.085, 1.371, -7.286], [-6.244, 7.265, -7.285], [-10.398, 7.257, -7.284], [-8.311, 4.554, -5.194], [-4.156, 4.554, -5.194], [-8.311, 10.455, -5.194], [0.0, 4.554, -5.194], [-6.233, 8.852, -5.194], [-6.233, 2.951, -5.194], [2.078, 2.951, -5.194], [-2.078, 2.951, -5.194], [-8.311, 5.901, -3.117], [-6.233, 7.249, -3.117], [-4.156, 5.901, -3.117], [-2.078, 7.249, -3.117], [4.156, 5.901, -3.117], [-10.389, 7.249, -3.117], [0.0, 5.901, -3.117], [-2.078, 1.348, -3.117], [-8.311, 4.554, -1.039], [-4.156, 4.554, -1.039], [-8.311, 10.455, -1.039], [0.0, 4.554, -1.039], [-6.233, 8.852, -1.039], [-6.233, 2.951, -1.039], [2.078, 2.951, -1.039], [-2.078, 2.951, -1.039], [-8.311, 5.901, 1.039], [-6.233, 7.249, 1.039], [-4.156, 5.901, 1.039], [-2.078, 7.249, 1.039], [4.156, 5.901, 1.039], [-10.389, 7.249, 1.039], [0.0, 5.901, 1.039], [-2.078, 1.348, 1.039], [-8.311, 4.554, 3.117], [-4.156, 4.554, 3.117], [-8.311, 10.455, 3.117], [0.0, 4.554, 3.117], [-6.233, 8.852, 3.117], [-6.233, 2.951, 3.117], [2.078, 2.951, 3.117], [-2.078, 2.951, 3.117], [-8.311, 5.901, 5.194], [-6.233, 7.249, 5.194], [-4.156, 5.901, 5.194], [-2.078, 7.249, 5.194], [4.156, 5.901, 5.194], [-10.389, 7.249, 5.194], [0.0, 5.901, 5.194], [-2.078, 1.348, 5.194], [-8.318, 10.415, 7.236], [-0.009, 4.535, 7.258], [-4.152, 4.53, 7.245], [-8.312, 4.545, 7.238], [-6.226, 8.833, 7.295], [-2.079, 2.925, 7.296], [-2.084, 8.829, 7.307], [-10.405, 8.819, 7.306], [-8.305, 11.7, 9.33], [-4.152, 5.939, 9.26], [-0.039, 5.902, 9.306], [-8.338, 5.928, 9.276], [-2.07, 1.262, 9.36], [-6.231, 7.247, 9.396], [-10.443, 7.232, 9.412], [-2.082, 7.275, 9.442], [-8.298, 10.148, 11.274], [-2.164, 8.928, 11.192], [-10.404, 8.755, 11.249], [-4.215, 4.427, 11.237], [-6.224, 8.76, 11.265], [-8.306, 4.464, 11.24], [0.005, 4.503, 11.377], [-2.08, 2.804, 11.469], [-7.582, 6.647, 13.036], [-5.924, 10.629, 13.099], [4.239, 5.936, 13.028], [-0.747, 5.955, 13.222], [1.968, 4.434, 13.224], [-3.73, 5.944, 13.067], [-5.92, 4.473, 13.451], [-4.178, 2.497, 13.512], [-10.162, 7.318, 13.469], [-2.51, 7.929, 13.615], [-5.174, 8.119, 13.645], [2.024, 7.025, 13.651], [0.069, 2.561, 13.591], [-5.566, 10.025, 15.557], [-2.855, 3.701, 15.66], [-2.065, 6.184, 15.499], [2.616, 5.336, 15.568], [-0.237, 4.442, 15.602], [-11.443, 6.065, 15.604], [-7.239, 4.927, 15.717], [-4.674, 5.59, 15.638], [-8.112, 9.439, 15.948], [1.803, 2.827, 15.636], [-8.907, 6.847, 15.751], [-5.456, 2.983, 15.809], [0.592, 6.988, 15.857], [-3.82, 8.125, 15.942], [-6.396, 7.515, 16.028], [-0.937, 1.948, 15.957], [-2.36, 7.823, 18.224], [-4.945, 7.104, 18.219], [-3.934, 2.669, 18.026], [-8.525, 10.909, 18.154], [-7.538, 6.398, 18.156], [1.328, 4.214, 17.877], [-10.095, 5.672, 17.996], [-1.326, 3.455, 18.016], [-4.159, 9.713, 18.047], [-6.715, 9.02, 18.19], [-5.73, 4.526, 17.968], [2.072, 6.766, 18.18], [-9.332, 8.27, 18.165], [-0.567, 6.0, 18.036], [0.585, 1.648, 18.091], [-3.149, 5.281, 17.974], [-3.812, 8.249, 20.436], [-6.391, 7.508, 20.483], [-1.186, 9.003, 20.406], [2.43, 5.311, 20.372], [-8.98, 6.791, 20.436], [-0.165, 4.574, 20.299], [-7.404, 11.991, 20.414], [-2.782, 3.826, 20.288], [-5.605, 10.118, 20.393], [-8.208, 9.384, 20.422], [-7.158, 4.921, 20.375], [0.599, 7.152, 20.432], [-10.806, 8.649, 20.388], [-2.005, 6.383, 20.47], [-0.928, 2.025, 20.38], [-4.573, 5.642, 20.407]]}}, {"contact_face": "(0001)", "contact_strains_percent": [4.0, -1.5], "area_angstrom2": 98.1, "formula": "Al24As52In26Zn110", "electron_barrier_eV": 0.63, "hole_barrier_eV": 0.73, "interface_energy_J_per_m2": 0.68, "k_mesh": [4, 2, 1], "largest_force_eV_per_angstrom": 0.031, "relaxation_settled": true, "thickest_mixed_layer_angstrom": 0.4, "contact_atoms": 110, "contact_atoms_over_3.6_angstrom_from_the_semiconductors": 81, "structure_from_the_learned_potential": {"lattice_angstrom": [[4.156, 5.901, 0.0], [-12.467, 5.901, 0.0], [6.508, -0.918, 43.268]], "species": ["Zn", "Zn", "Zn", "Zn", "Zn", "Zn", "Zn", "Zn", "Zn", "Zn", "Zn", "Zn", "Zn", "Zn", "Zn", "Zn", "Zn", "Zn", "Zn", "Zn", "Zn", "Zn", "Zn", "Zn", "Zn", "Zn", "Zn", "Zn", "Zn", "Zn", "Zn", "In", "As", "As", "As", "As", "In", "In", "Zn", "As", "Al", "Al", "As", "Al", "As", "As", "Al", "As", "As", "As", "As", "In", "In", "In", "In", "Al", "Al", "Al", "Al", "As", "As", "As", "As", "As", "As", "As", "As", "In", "In", "In", "In", "Al", "As", "Al", "As", "Al", "As", "Al", "As", "As", "As", "As", "As", "In", "In", "In", "In", "Al", "As", "Al", "As", "Al", "As", "Al", "As", "As", "As", "As", "As", "In", "In", "In", "In", "Al", "As", "Al", "As", "Al", "As", "Al", "As", "As", "As", "As", "As", "In", "In", "In", "In", "Al", "Al", "Al", "Al", "As", "As", "As", "As", "As", "As", "Zn", "As", "In", "As", "In", "In", "Zn", "Zn", "Zn", "Zn", "Zn", "Zn", "Zn", "Zn", "Zn", "Zn", "Zn", "Zn", "Zn", "Zn", "Zn", "Zn", "Zn", "Zn", "Zn", "Zn", "Zn", "Zn", "Zn", "Zn", "Zn", "Zn", "Zn", "Zn", "Zn", "Zn", "Zn", "Zn", "Zn", "Zn", "Zn", "Zn", "Zn", "Zn", "Zn", "Zn", "Zn", "Zn", "Zn", "Zn", "Zn", "Zn", "Zn", "Zn", "Zn", "Zn", "Zn", "Zn", "Zn", "Zn", "Zn", "Zn", "Zn", "Zn", "Zn", "Zn", "Zn", "Zn", "Zn", "Zn", "Zn", "Zn", "Zn", "Zn", "Zn", "Zn", "Zn", "Zn", "Zn", "Zn", "Zn", "Zn", "Zn"], "cartesian_positions_angstrom": [[-1.59, 2.035, -18.36], [-7.015, 7.468, -18.282], [-9.613, 6.816, -18.378], [-6.247, 10.077, -18.347], [-4.44, 8.106, -18.266], [-1.925, 8.89, -18.13], [1.062, 2.791, -18.218], [1.847, 5.401, -18.068], [-12.215, 6.094, -18.221], [-8.843, 9.41, -18.111], [-5.225, 5.57, -18.001], [-7.849, 4.958, -18.0], [-0.02, 7.158, -18.024], [-2.569, 6.288, -17.786], [-3.339, 3.774, -17.678], [-0.792, 4.496, -17.78], [-4.914, 9.589, -16.038], [-7.468, 8.924, -16.009], [-9.934, 8.114, -16.03], [-0.124, 1.89, -16.015], [1.018, 4.354, -15.828], [1.532, 7.006, -15.895], [-6.444, 4.555, -15.734], [-10.695, 5.67, -16.145], [3.436, 5.264, -15.642], [-5.712, 7.087, -15.8], [-3.037, 7.865, -15.725], [-4.669, 2.649, -15.677], [-3.8, 5.398, -15.562], [-1.115, 6.077, -15.341], [-8.302, 6.336, -15.25], [-2.013, 2.635, -13.703], [-0.177, 4.564, -13.512], [-4.056, 4.336, -13.389], [-8.321, 10.458, -13.35], [-8.164, 4.599, -13.386], [-6.169, 8.914, -13.468], [-10.416, 8.864, -13.456], [-2.017, 9.009, -13.329], [-2.091, 7.316, -11.593], [-4.083, 5.873, -11.432], [-0.056, 5.93, -11.42], [-6.167, 7.236, -11.466], [-8.287, 5.954, -11.35], [-2.082, 1.282, -11.454], [-10.417, 7.236, -11.411], [-8.326, 11.78, -11.305], [-4.153, 4.556, -9.35], [-0.03, 4.564, -9.362], [-8.286, 4.57, -9.321], [-8.288, 10.416, -9.281], [-2.07, 8.833, -9.422], [-2.094, 2.942, -9.389], [-6.188, 8.847, -9.355], [-10.408, 8.879, -9.338], [-4.142, 5.9, -7.268], [-0.011, 5.906, -7.272], [-8.306, 5.914, -7.252], [-8.314, 11.812, -7.246], [-2.077, 7.264, -7.302], [-2.082, 1.349, -7.292], [-6.219, 7.244, -7.279], [-10.392, 7.251, -7.277], [-8.311, 4.554, -5.194], [-4.156, 4.554, -5.194], [-8.311, 10.455, -5.194], [0.0, 4.554, -5.194], [-6.233, 8.852, -5.194], [-6.233, 2.951, -5.194], [2.078, 2.951, -5.194], [-2.078, 2.951, -5.194], [-8.311, 5.901, -3.117], [-6.233, 7.249, -3.117], [-4.156, 5.901, -3.117], [-2.078, 7.249, -3.117], [4.156, 5.901, -3.117], [-10.389, 7.249, -3.117], [0.0, 5.901, -3.117], [-2.078, 1.348, -3.117], [-8.311, 4.554, -1.039], [-4.156, 4.554, -1.039], [-8.311, 10.455, -1.039], [0.0, 4.554, -1.039], [-6.233, 8.852, -1.039], [-6.233, 2.951, -1.039], [2.078, 2.951, -1.039], [-2.078, 2.951, -1.039], [-8.311, 5.901, 1.039], [-6.233, 7.249, 1.039], [-4.156, 5.901, 1.039], [-2.078, 7.249, 1.039], [4.156, 5.901, 1.039], [-10.389, 7.249, 1.039], [0.0, 5.901, 1.039], [-2.078, 1.348, 1.039], [-8.311, 4.554, 3.117], [-4.156, 4.554, 3.117], [-8.311, 10.455, 3.117], [0.0, 4.554, 3.117], [-6.233, 8.852, 3.117], [-6.233, 2.951, 3.117], [2.078, 2.951, 3.117], [-2.078, 2.951, 3.117], [-8.311, 5.901, 5.194], [-6.233, 7.249, 5.194], [-4.156, 5.901, 5.194], [-2.078, 7.249, 5.194], [4.156, 5.901, 5.194], [-10.389, 7.249, 5.194], [0.0, 5.901, 5.194], [-2.078, 1.348, 5.194], [-0.018, 4.532, 7.237], [-4.151, 4.547, 7.253], [-8.307, 10.45, 7.272], [-8.312, 4.536, 7.268], [-10.392, 8.853, 7.28], [-2.075, 8.848, 7.282], [-6.236, 8.832, 7.293], [-2.092, 2.915, 7.307], [-0.028, 5.901, 9.273], [-8.327, 11.861, 9.292], [-4.123, 5.898, 9.308], [-8.307, 5.852, 9.348], [-10.355, 7.224, 9.373], [-2.085, 7.282, 9.403], [-6.237, 7.215, 9.395], [-2.117, 1.337, 9.435], [-0.102, 4.36, 11.18], [-4.073, 4.433, 11.312], [-2.068, 2.894, 11.254], [-8.378, 10.571, 11.423], [-10.42, 8.776, 11.472], [-8.34, 4.567, 11.482], [-6.219, 8.763, 11.516], [-2.076, 8.809, 11.568], [-4.194, 6.12, 13.07], [2.635, 5.906, 13.247], [0.098, 5.389, 13.346], [-2.356, 4.443, 13.431], [-8.66, 5.932, 13.497], [-7.184, 11.258, 13.524], [-3.279, 1.914, 13.53], [-8.314, 8.63, 13.556], [-0.657, 2.425, 13.664], [-1.718, 7.13, 13.618], [-3.862, 8.529, 13.864], [-6.261, 7.226, 13.741], [-10.64, 7.759, 13.89], [1.462, 4.823, 15.413], [-5.723, 5.132, 15.176], [-6.748, 9.446, 15.466], [-3.758, 3.473, 15.574], [-1.044, 4.188, 15.687], [-3.024, 6.006, 15.622], [-8.301, 4.301, 15.833], [-10.168, 6.068, 15.759], [-2.158, 8.591, 15.894], [-8.594, 11.341, 15.805], [-0.318, 6.782, 15.794], [-7.604, 6.866, 15.896], [-9.424, 8.758, 15.989], [-1.977, 1.572, 16.054], [0.537, 2.151, 16.074], [-5.044, 7.65, 16.114], [-7.132, 11.003, 18.067], [-7.882, 8.44, 18.076], [-8.732, 5.819, 18.098], [-0.64, 1.054, 18.256], [2.728, 4.388, 18.07], [-10.489, 7.709, 18.388], [0.92, 6.222, 18.071], [0.132, 3.653, 18.198], [-0.872, 8.105, 18.185], [-1.67, 5.49, 17.936], [-2.471, 2.979, 18.277], [-6.879, 4.014, 18.181], [-3.473, 7.327, 18.114], [-4.322, 4.771, 17.837], [-5.331, 9.175, 18.245], [-6.128, 6.54, 18.251], [-10.171, 6.221, 20.548], [-6.778, 9.568, 20.463], [-7.592, 6.986, 20.404], [0.536, 2.222, 20.601], [-8.556, 11.398, 20.47], [-9.357, 8.868, 20.605], [-2.069, 1.458, 20.502], [1.332, 4.786, 20.362], [-3.913, 3.282, 20.468], [-0.528, 6.597, 20.392], [-1.274, 4.047, 20.508], [-5.735, 5.121, 20.438], [-2.347, 8.446, 20.491], [-3.118, 5.836, 20.26], [-8.329, 4.381, 20.526], [-4.96, 7.7, 20.506], [-7.156, 10.999, 23.08], [-7.907, 8.469, 22.767], [-8.72, 5.841, 22.727], [-0.61, 1.015, 22.725], [2.76, 4.385, 23.018], [-10.461, 7.714, 22.982], [0.924, 6.167, 22.662], [0.166, 3.621, 22.938], [-0.908, 8.04, 22.762], [-1.659, 5.454, 22.739], [-2.419, 2.872, 22.786], [-6.894, 3.992, 22.879], [-3.5, 7.332, 22.653], [-4.263, 4.75, 22.634], [-5.358, 9.192, 22.869], [-6.097, 6.583, 22.747]]}, "structure_relaxed_in_r2scan": {"lattice_angstrom": [[4.156, 5.901, 0.0], [-12.467, 5.901, 0.0], [6.461, -0.793, 43.289]], "species": ["Zn", "Zn", "Zn", "Zn", "Zn", "Zn", "Zn", "Zn", "Zn", "Zn", "Zn", "Zn", "Zn", "Zn", "Zn", "Zn", "Zn", "Zn", "Zn", "Zn", "Zn", "Zn", "Zn", "Zn", "Zn", "Zn", "Zn", "Zn", "Zn", "Zn", "Zn", "In", "As", "As", "As", "As", "In", "In", "Zn", "As", "Al", "Al", "As", "Al", "As", "As", "Al", "As", "As", "As", "As", "In", "In", "In", "In", "Al", "Al", "Al", "Al", "As", "As", "As", "As", "As", "As", "As", "As", "In", "In", "In", "In", "Al", "As", "Al", "As", "Al", "As", "Al", "As", "As", "As", "As", "As", "In", "In", "In", "In", "Al", "As", "Al", "As", "Al", "As", "Al", "As", "As", "As", "As", "As", "In", "In", "In", "In", "Al", "As", "Al", "As", "Al", "As", "Al", "As", "As", "As", "As", "As", "In", "In", "In", "In", "Al", "Al", "Al", "Al", "As", "As", "As", "As", "As", "As", "Zn", "As", "In", "As", "In", "In", "Zn", "Zn", "Zn", "Zn", "Zn", "Zn", "Zn", "Zn", "Zn", "Zn", "Zn", "Zn", "Zn", "Zn", "Zn", "Zn", "Zn", "Zn", "Zn", "Zn", "Zn", "Zn", "Zn", "Zn", "Zn", "Zn", "Zn", "Zn", "Zn", "Zn", "Zn", "Zn", "Zn", "Zn", "Zn", "Zn", "Zn", "Zn", "Zn", "Zn", "Zn", "Zn", "Zn", "Zn", "Zn", "Zn", "Zn", "Zn", "Zn", "Zn", "Zn", "Zn", "Zn", "Zn", "Zn", "Zn", "Zn", "Zn", "Zn", "Zn", "Zn", "Zn", "Zn", "Zn", "Zn", "Zn", "Zn", "Zn", "Zn", "Zn", "Zn", "Zn", "Zn", "Zn", "Zn", "Zn", "Zn"], "cartesian_positions_angstrom": [[-1.574, 2.002, -18.337], [-6.998, 7.434, -18.35], [-9.6, 6.75, -18.4], [-6.228, 10.017, -18.381], [-4.4, 8.094, -18.275], [-1.856, 8.847, -18.244], [1.08, 2.74, -18.299], [1.864, 5.32, -18.224], [-12.207, 6.013, -18.313], [-8.816, 9.355, -18.231], [-5.198, 5.539, -18.19], [-7.81, 4.872, -18.187], [0.019, 7.105, -18.028], [-2.57, 6.256, -17.87], [-3.331, 3.742, -17.671], [-0.773, 4.475, -17.862], [-4.844, 9.614, -16.058], [-7.41, 8.891, -16.064], [-9.878, 8.131, -16.035], [-0.039, 1.76, -16.067], [0.987, 4.318, -15.89], [1.587, 6.958, -15.852], [-6.396, 4.512, -15.957], [-10.693, 5.648, -16.19], [3.451, 5.149, -15.654], [-5.653, 7.071, -15.844], [-2.983, 7.816, -15.734], [-4.612, 2.631, -15.626], [-3.79, 5.351, -15.539], [-1.045, 6.005, -15.468], [-8.251, 6.276, -15.312], [-2.082, 2.676, -13.674], [-0.225, 4.578, -13.494], [-4.116, 4.366, -13.323], [-8.378, 10.45, -13.312], [-8.187, 4.658, -13.348], [-6.18, 8.984, -13.45], [-10.493, 8.888, -13.445], [-2.08, 9.061, -13.32], [-2.118, 7.352, -11.578], [-4.106, 5.914, -11.4], [-0.093, 5.952, -11.418], [-6.197, 7.264, -11.459], [-8.327, 5.988, -11.32], [-2.12, 1.301, -11.428], [-10.463, 7.253, -11.398], [-8.365, 11.794, -11.287], [-4.172, 4.578, -9.329], [-0.051, 4.582, -9.354], [-8.302, 4.592, -9.3], [-8.308, 10.428, -9.267], [-2.088, 8.857, -9.422], [-2.116, 2.963, -9.384], [-6.203, 8.868, -9.363], [-10.433, 8.899, -9.346], [-4.155, 5.913, -7.257], [-0.023, 5.916, -7.267], [-8.317, 5.929, -7.241], [-8.324, 11.82, -7.241], [-2.089, 7.282, -7.301], [-2.094, 1.362, -7.29], [-6.23, 7.265, -7.28], [-10.405, 7.269, -7.28], [-8.311, 4.554, -5.194], [-4.156, 4.554, -5.194], [-8.311, 10.455, -5.194], [0.0, 4.554, -5.194], [-6.233, 8.852, -5.194], [-6.233, 2.951, -5.194], [2.078, 2.951, -5.194], [-2.078, 2.951, -5.194], [-8.311, 5.901, -3.117], [-6.233, 7.249, -3.117], [-4.156, 5.901, -3.117], [-2.078, 7.249, -3.117], [4.156, 5.901, -3.117], [-10.389, 7.249, -3.117], [0.0, 5.901, -3.117], [-2.078, 1.348, -3.117], [-8.311, 4.554, -1.039], [-4.156, 4.554, -1.039], [-8.311, 10.455, -1.039], [0.0, 4.554, -1.039], [-6.233, 8.852, -1.039], [-6.233, 2.951, -1.039], [2.078, 2.951, -1.039], [-2.078, 2.951, -1.039], [-8.311, 5.901, 1.039], [-6.233, 7.249, 1.039], [-4.156, 5.901, 1.039], [-2.078, 7.249, 1.039], [4.156, 5.901, 1.039], [-10.389, 7.249, 1.039], [0.0, 5.901, 1.039], [-2.078, 1.348, 1.039], [-8.311, 4.554, 3.117], [-4.156, 4.554, 3.117], [-8.311, 10.455, 3.117], [0.0, 4.554, 3.117], [-6.233, 8.852, 3.117], [-6.233, 2.951, 3.117], [2.078, 2.951, 3.117], [-2.078, 2.951, 3.117], [-8.311, 5.901, 5.194], [-6.233, 7.249, 5.194], [-4.156, 5.901, 5.194], [-2.078, 7.249, 5.194], [4.156, 5.901, 5.194], [-10.389, 7.249, 5.194], [0.0, 5.901, 5.194], [-2.078, 1.348, 5.194], [-0.023, 4.52, 7.226], [-4.158, 4.534, 7.248], [-8.305, 10.44, 7.271], [-8.312, 4.512, 7.252], [-10.392, 8.849, 7.283], [-2.075, 8.823, 7.302], [-6.241, 8.817, 7.305], [-2.096, 2.905, 7.315], [-0.026, 5.875, 9.272], [-8.327, 11.841, 9.302], [-4.14, 5.871, 9.315], [-8.312, 5.82, 9.332], [-10.352, 7.198, 9.344], [-2.093, 7.247, 9.413], [-6.252, 7.196, 9.399], [-2.12, 1.308, 9.412], [-0.097, 4.285, 11.13], [-4.082, 4.373, 11.283], [-2.099, 2.899, 11.199], [-8.416, 10.59, 11.46], [-10.396, 8.758, 11.446], [-8.359, 4.535, 11.464], [-6.274, 8.77, 11.52], [-2.084, 8.779, 11.588], [-4.26, 5.934, 13.146], [2.639, 5.851, 13.389], [0.105, 5.368, 13.283], [-2.329, 4.406, 13.506], [-8.69, 5.938, 13.447], [-7.2, 11.195, 13.596], [-3.273, 1.863, 13.597], [-8.272, 8.575, 13.625], [-0.658, 2.425, 13.677], [-1.757, 7.044, 13.624], [-3.896, 8.424, 13.816], [-6.253, 7.167, 13.729], [-10.635, 7.709, 13.856], [1.385, 4.806, 15.524], [-5.749, 5.112, 15.248], [-6.803, 9.452, 15.616], [-3.818, 3.428, 15.713], [-1.14, 4.128, 15.865], [-3.063, 5.953, 15.698], [-8.324, 4.298, 15.786], [-10.177, 6.075, 15.812], [-2.217, 8.538, 15.867], [-8.628, 11.37, 15.829], [-0.382, 6.718, 15.862], [-7.595, 6.861, 15.91], [-9.433, 8.788, 15.958], [-2.018, 1.543, 16.051], [0.528, 2.171, 16.032], [-5.008, 7.676, 16.078], [-7.136, 11.04, 18.104], [-7.897, 8.466, 18.082], [-8.716, 5.856, 18.095], [-0.621, 1.084, 18.234], [2.751, 4.416, 18.096], [-10.482, 7.708, 18.309], [0.971, 6.273, 18.149], [0.194, 3.705, 18.179], [-0.834, 8.168, 18.162], [-1.62, 5.568, 18.061], [-2.408, 3.006, 18.224], [-6.848, 4.07, 18.083], [-3.454, 7.386, 18.143], [-4.246, 4.832, 18.033], [-5.324, 9.219, 18.16], [-6.099, 6.6, 18.201], [-10.183, 6.245, 20.538], [-6.796, 9.593, 20.403], [-7.594, 7.005, 20.39], [0.52, 2.234, 20.493], [-8.57, 11.426, 20.479], [-9.367, 8.874, 20.554], [-2.071, 1.491, 20.507], [1.325, 4.803, 20.394], [-3.899, 3.328, 20.406], [-0.515, 6.647, 20.412], [-1.286, 4.082, 20.462], [-5.733, 5.166, 20.381], [-2.345, 8.506, 20.436], [-3.109, 5.911, 20.363], [-8.344, 4.43, 20.437], [-4.962, 7.77, 20.466], [-7.136, 11.079, 23.039], [-7.888, 8.532, 22.745], [-8.7, 5.915, 22.751], [-0.588, 1.094, 22.725], [2.786, 4.44, 22.927], [-10.454, 7.773, 22.914], [0.947, 6.245, 22.706], [0.186, 3.69, 22.777], [-0.873, 8.131, 22.695], [-1.657, 5.527, 22.724], [-2.413, 2.946, 22.757], [-6.864, 4.085, 22.738], [-3.487, 7.419, 22.652], [-4.254, 4.826, 22.605], [-5.344, 9.275, 22.79], [-6.082, 6.664, 22.72]]}}], "notes_on_the_results": {"notes": ["in cell 1 the two interfaces together are rich in the semiconductor's anions, as the search could choose among a face's endings and add atoms; a real contact with fewer to draw on could have another barrier", "in 1 of its 4 cells the two crystals have mixed, so the interface isn't abrupt: the barrier there is that of the mixed layer found, and not of the contact's own crystal and face, and the interface energy includes the heat of that reaction, as far as this thin cell and short search let it go", "the search could add or remove atoms at the chemical potentials given, as if from a reservoir, and the interface energy includes what that gained; had the two crystals been their only source, with pure elements left over or the alloy's proportions shifted, the same cells would give 0.74 J/m², or less if those elements reacted in turn", "in cells 2 and 3 the thin contact has sheared, changed its structure or lost its order, as most atoms in its middle have left its crystal's sites, and the interface energy includes what that gained", "the learned potential has this contact's own cell up to 12% from r²SCAN's, so its choice of cells, and the strain energy that the interface energy rests on, are less sure"]}, "run_times": ["structure search with the learned potential PET-MAD, 5 runs (180 to 212 atoms): 820 to 1,311 s each on 16 vCPUs (AMD EPYC).", "r²SCAN relaxation in our DFT code (180 atoms): 261 s on 16 vCPUs (Intel Xeon).", "r²SCAN single point in our DFT code (180 atoms): 552 s on 60 vCPUs (Intel Xeon).", "r²SCAN relaxation in our DFT code, 3 runs (193 to 212 atoms): 439 to 552 s each on 60 vCPUs (AMD EPYC).", "r²SCAN single point in our DFT code, 3 runs (193 to 212 atoms): 177 to 223 s each on 60 vCPUs (AMD EPYC)."]}